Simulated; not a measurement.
{"material": "Si₀.₈₇₅Ge₀.₁₂₅/Si on Si₀.₇₅Ge₀.₂₅(001)", "family": "junctions of silicon, germanium and tin", "design": {"substrate": "Si0.75Ge0.25", "face": "001", "first": "Si0.875Ge0.125", "second": "Si"}, "junction": "Si₀.₈₇₅Ge₀.₁₂₅/Si on Si₀.₇₅Ge₀.₂₅(001)", "substrate": "Si0.75Ge0.25", "face": "001", "method": "VASP. Each layer is strained to the substrate's lattice and relaxed in r²SCAN+rVV10. Its band edges are HSE06's, plus the shift that spin–orbit coupling gives the valence edge in r²SCAN. A superlattice of the two, relaxed in r²SCAN, lines them up. An alloy's conduction edge is the centre of its lowest unfolded valley. Its valence edge comes from the centre of its cell's three top levels, split again by the standard three-band formula, with its parents' calculated splitting under this strain and the cell's own strength of spin–orbit coupling.", "check_against_measurements": {"summary": "Against 19 measured junctions on (001), the barrier for holes missed by 0.10 eV on average, which passed narrowly. Most were measured by only one laboratory each, 17 have pure silicon as one side, and only three differ in tin, by up to 10%. The four barriers for electrons all join silicon to alloys with at most 35% germanium, so those in germanium-rich or tin alloys are unchecked, as are junctions of germanium with its tin alloys, the (110) face and the gaps.", "properties": {"barrier for holes": {"bar": "met", "least_change_taken_as_resolved": "0.2 eV"}, "barrier for electrons": {"bar": "missed, with only four measured junctions against the six needed, though those were 0.05 eV off on average", "least_change_taken_as_resolved": "0.2 eV"}}}, "limits": "The atoms are at rest and the interfaces abrupt. Each layer is taken as coherent and uniform, whether or not it could be grown so. This method's gaps are mostly too small, by up to about 0.3 eV in cubic III–V compounds, 0.5 in cubic II–VI ones and 0.9 in ZnO, so it can close a narrow gap that is really open. Against the centre of the top levels in cells of 256 atoms, in r²SCAN without spin–orbit coupling, an alloy's valence edge was mostly within 0.04 eV, but up to 0.12 too low in alloys of very unlike anions, whose highest, partly localised level lay up to 0.18 above it. The small cell also mixes the valleys, so the conduction edge can lie 0.3 eV above the cell's lowest level, and is then uncertain by about 0.1.", "definition": "A barrier is the step in energy that a carrier meets in passing from the first layer into the second, as the mean of the superlattice's two interfaces. For electrons it is the second layer's conduction edge less the first's, and for holes the first layer's valence edge less the second's.", "barriers_eV": {"HSE06": {"electrons": -0.099, "holes": 0.052}, "HSE06 with spin–orbit coupling": {"electrons": -0.099, "holes": 0.063}}, "alignment_as_calculated": "of type II, with electrons in the second layer and holes in the first, whose edges lie 0.90 eV apart, though its smaller barrier is near enough to zero for the method's error to change the type", "first_layer": {"material": "Si0.875Ge0.125", "cell": "one special quasirandom structure of 32 atoms", "unstrained_a_by_Vegards_law_A": 5.459, "mean_strain_in_plane_percent": 0.49, "strain_along_growth_axis_percent": -0.5, "mean_tensile_stress_in_plane_GPa": 1.0, "mean_bond_lengths_A": {"Ge–Ge": 2.432, "Si–Ge": 2.392, "Si–Si": 2.36}, "band_gap_eV": {"HSE06": 1.011, "HSE06 with spin–orbit coupling": 0.997}, "HSE06_valleys_above_conduction_edge_eV": {"Δ": [0.09, 0.1, 0.0], "X": [0.19, 0.22, 0.1], "L": [0.96, 0.95, 0.96, 0.95], "Γ": [2.16]}, "splitting_of_top_two_valence_bands_from_its_parents_under_this_strain_eV": 0.05, "small_cells_own_highest_level_above_the_valence_edge_eV": 0.004, "structure_before_relaxing": {"cell_A": [[7.758, 0.0, 0.0], [0.0, 7.758, 0.0], [0.0, 0.0, 10.867]], "symbols": ["Si", "Si", "Si", "Si", "Si", "Si", "Si", "Si", "Si", "Si", "Si", "Si", "Si", "Si", "Si", "Si", "Si", "Si", "Si", "Ge", "Si", "Ge", "Si", "Ge", "Si", "Si", "Si", "Si", "Si", "Si", "Ge", "Si"], "positions_A": [[0.0, 0.0, 0.679], [1.94, 0.0, 2.038], [1.94, 1.94, 3.396], [0.0, 1.94, 4.755], [0.0, 0.0, 6.113], [1.94, 0.0, 7.471], [1.94, 1.94, 8.83], [0.0, 1.94, 10.188], [0.0, 3.879, 0.679], [1.94, 3.879, 2.038], [1.94, 5.819, 3.396], [0.0, 5.819, 4.755], [0.0, 3.879, 6.113], [1.94, 3.879, 7.471], [1.94, 5.819, 8.83], [0.0, 5.819, 10.188], [3.879, 0.0, 0.679], [5.819, 0.0, 2.038], [5.819, 1.94, 3.396], [3.879, 1.94, 4.755], [3.879, 0.0, 6.113], [5.819, 0.0, 7.471], [5.819, 1.94, 8.83], [3.879, 1.94, 10.188], [3.879, 3.879, 0.679], [5.819, 3.879, 2.038], [5.819, 5.819, 3.396], [3.879, 5.819, 4.755], [3.879, 3.879, 6.113], [5.819, 3.879, 7.471], [5.819, 5.819, 8.83], [3.879, 5.819, 10.188]]}, "structure_after_relaxing": {"cell_A": [[7.758, 0.0, 0.0], [0.0, 7.758, 0.0], [0.0, 0.0, 10.864]], "symbols": ["Si", "Si", "Si", "Si", "Si", "Si", "Si", "Si", "Si", "Si", "Si", "Si", "Si", "Si", "Si", "Si", "Si", "Si", "Si", "Ge", "Si", "Ge", "Si", "Ge", "Si", "Si", "Si", "Si", "Si", "Si", "Ge", "Si"], "positions_A": [[0.004, -0.0, 0.677], [1.932, -0.004, 2.042], [1.916, 1.943, 3.37], [0.007, 1.943, 4.741], [0.028, -0.001, 6.08], [1.932, -0.007, 7.469], [1.916, 1.94, 8.806], [0.004, 1.944, 10.187], [0.007, 3.88, 0.683], [1.932, 3.883, 2.042], [1.935, 5.815, 3.396], [0.004, 5.815, 4.748], [0.004, 3.879, 6.101], [1.933, 3.886, 7.47], [1.935, 5.818, 8.833], [0.028, 5.816, 10.209], [3.875, -0.02, 0.704], [5.826, -0.007, 2.037], [5.843, 1.939, 3.374], [3.872, 1.943, 4.742], [3.851, -0.021, 6.106], [5.826, 0.018, 7.447], [5.843, 1.964, 8.826], [3.876, 1.944, 10.189], [3.872, 3.9, 0.709], [5.826, 3.887, 2.037], [5.823, 5.819, 3.401], [3.875, 5.815, 4.75], [3.875, 3.898, 6.127], [5.826, 3.862, 7.45], [5.822, 5.793, 8.855], [3.851, 5.816, 10.212]]}}, "second_layer": {"material": "Si", "cell": "four atoms", "unstrained_a_by_Vegards_law_A": 5.432, "mean_strain_in_plane_percent": 0.99, "strain_along_growth_axis_percent": -0.77, "mean_tensile_stress_in_plane_GPa": 1.8, "mean_bond_lengths_A": {"Si–Si": 2.362}, "band_gap_eV": {"HSE06": 0.964, "HSE06 with spin–orbit coupling": 0.961}, "HSE06_valleys_above_conduction_edge_eV": {"Δ": [0.16, 0.16, 0.0], "X": [0.31, 0.31, 0.16], "L": [1.12, 1.12, 1.12, 1.12], "Γ": [2.22]}, "r2SCAN_splitting_of_top_two_valence_bands_eV": 0.117, "structure_before_relaxing": {"cell_A": [[3.879, 0.0, 0.0], [0.0, 3.879, 0.0], [0.0, 0.0, 5.382]], "symbols": ["Si", "Si", "Si", "Si"], "positions_A": [[0.0, 0.0, 0.673], [1.94, 0.0, 2.018], [1.94, 1.94, 3.364], [0.0, 1.94, 4.709]]}, "structure_after_relaxing": {"cell_A": [[3.879, 0.0, 0.0], [0.0, 3.879, 0.0], [0.0, 0.0, 5.39]], "symbols": ["Si", "Si", "Si", "Si"], "positions_A": [[-0.0, 0.0, 0.674], [1.94, -0.0, 2.021], [1.94, 1.94, 3.369], [0.0, 1.94, 4.716]]}}, "superlattice_before_relaxing": {"cell_A": [[7.758, 0.0, 0.0], [0.0, 7.758, 0.0], [0.0, 0.0, 32.466]], "symbols": ["Si", "Si", "Si", "Si", "Si", "Si", "Si", "Si", "Si", "Si", "Si", "Si", "Si", "Si", "Si", "Si", "Si", "Si", "Si", "Ge", "Si", "Ge", "Si", "Ge", "Si", "Si", "Si", "Si", "Si", "Si", "Ge", "Si", "Si", "Si", "Si", "Si", "Si", "Si", "Si", "Si", "Si", "Si", "Si", "Ge", "Si", "Si", "Si", "Si", "Si", "Si", "Si", "Si", "Si", "Si", "Si", "Si", "Si", "Si", "Si", "Si", "Si", "Si", "Si", "Si", "Si", "Si", "Si", "Si", "Si", "Si", "Si", "Si", "Si", "Si", "Si", "Si", "Si", "Si", "Si", "Si", "Si", "Si", "Si", "Si", "Si", "Si", "Si", "Si", "Si", "Si", "Si", "Si", "Si", "Si", "Si", "Si"], "positions_A": [[0.004, 7.758, 0.677], [1.932, 7.755, 2.042], [1.916, 1.943, 3.37], [0.007, 1.943, 4.741], [0.028, 7.758, 6.08], [1.932, 7.752, 7.469], [1.916, 1.94, 8.806], [0.004, 1.944, 10.187], [0.007, 3.88, 0.683], [1.932, 3.883, 2.042], [1.935, 5.815, 3.396], [0.004, 5.815, 4.748], [0.004, 3.879, 6.101], [1.933, 3.886, 7.47], [1.935, 5.818, 8.833], [0.028, 5.816, 10.209], [3.875, 7.739, 0.704], [5.826, 7.751, 2.037], [5.843, 1.939, 3.374], [3.872, 1.943, 4.742], [3.851, 7.738, 6.106], [5.826, 0.018, 7.447], [5.843, 1.964, 8.826], [3.876, 1.944, 10.189], [3.872, 3.9, 0.709], [5.826, 3.887, 2.037], [5.823, 5.819, 3.401], [3.875, 5.815, 4.75], [3.875, 3.898, 6.127], [5.826, 3.862, 7.45], [5.822, 5.793, 8.855], [3.851, 5.816, 10.212], [0.004, 7.758, 11.541], [1.932, 7.755, 12.906], [1.916, 1.943, 14.233], [0.007, 1.943, 15.605], [0.007, 3.88, 11.547], [1.932, 3.883, 12.906], [1.935, 5.815, 14.26], [0.004, 5.815, 15.612], [3.875, 7.739, 11.568], [5.826, 7.751, 12.9], [5.843, 1.939, 14.238], [3.872, 1.943, 15.606], [3.872, 3.9, 11.573], [5.826, 3.887, 12.901], [5.823, 5.819, 14.265], [3.875, 5.815, 15.614], [0.0, 0.0, 16.969], [1.94, 0.0, 18.317], [1.94, 1.94, 19.665], [0.0, 1.94, 21.012], [0.0, 0.0, 22.36], [1.94, 0.0, 23.707], [1.94, 1.94, 25.055], [0.0, 1.94, 26.402], [0.0, 0.0, 27.75], [1.94, 0.0, 29.097], [1.94, 1.94, 30.445], [0.0, 1.94, 31.792], [0.0, 3.879, 16.969], [1.94, 3.879, 18.317], [1.94, 5.819, 19.665], [0.0, 5.819, 21.012], [0.0, 3.879, 22.36], [1.94, 3.879, 23.707], [1.94, 5.819, 25.055], [0.0, 5.819, 26.402], [0.0, 3.879, 27.75], [1.94, 3.879, 29.097], [1.94, 5.819, 30.445], [0.0, 5.819, 31.792], [3.879, 0.0, 16.969], [5.819, 0.0, 18.317], [5.819, 1.94, 19.665], [3.879, 1.94, 21.012], [3.879, 0.0, 22.36], [5.819, 0.0, 23.707], [5.819, 1.94, 25.055], [3.879, 1.94, 26.402], [3.879, 0.0, 27.75], [5.819, 0.0, 29.097], [5.819, 1.94, 30.445], [3.879, 1.94, 31.792], [3.879, 3.879, 16.969], [5.819, 3.879, 18.317], [5.819, 5.819, 19.665], [3.879, 5.819, 21.012], [3.879, 3.879, 22.36], [5.819, 3.879, 23.707], [5.819, 5.819, 25.055], [3.879, 5.819, 26.402], [3.879, 3.879, 27.75], [5.819, 3.879, 29.097], [5.819, 5.819, 30.445], [3.879, 5.819, 31.792]]}, "superlattice_after_relaxing": {"cell_A": [[7.758, 0.0, 0.0], [0.0, 7.758, 0.0], [0.0, 0.0, 32.466]], "symbols": ["Si", "Si", "Si", "Si", "Si", "Si", "Si", "Si", "Si", "Si", "Si", "Si", "Si", "Si", "Si", "Si", "Si", "Si", "Si", "Ge", "Si", "Ge", "Si", "Ge", "Si", "Si", "Si", "Si", "Si", "Si", "Ge", "Si", "Si", "Si", "Si", "Si", "Si", "Si", "Si", "Si", "Si", "Si", "Si", "Ge", "Si", "Si", "Si", "Si", "Si", "Si", "Si", "Si", "Si", "Si", "Si", "Si", "Si", "Si", "Si", "Si", "Si", "Si", "Si", "Si", "Si", "Si", "Si", "Si", "Si", "Si", "Si", "Si", "Si", "Si", "Si", "Si", "Si", "Si", "Si", "Si", "Si", "Si", "Si", "Si", "Si", "Si", "Si", "Si", "Si", "Si", "Si", "Si", "Si", "Si", "Si", "Si"], "positions_A": [[-0.001, 7.752, 0.679], [1.936, 7.752, 2.029], [1.916, 1.945, 3.354], [0.01, 1.943, 4.733], [0.03, 7.756, 6.072], [1.932, 7.751, 7.465], [1.916, 1.94, 8.803], [0.005, 1.944, 10.185], [-0.003, 3.885, 0.676], [1.936, 3.885, 2.019], [1.939, 5.813, 3.385], [0.004, 5.814, 4.737], [0.005, 3.88, 6.094], [1.932, 3.886, 7.466], [1.935, 5.818, 8.83], [0.03, 5.815, 10.21], [3.88, 7.757, 0.687], [5.822, 7.754, 2.034], [5.843, 1.939, 3.372], [3.87, 1.943, 4.735], [3.85, 7.737, 6.1], [5.826, 0.017, 7.443], [5.843, 1.963, 8.823], [3.874, 1.944, 10.188], [3.882, 3.881, 0.684], [5.822, 3.884, 2.034], [5.82, 5.818, 3.394], [3.875, 5.814, 4.745], [3.874, 3.898, 6.122], [5.826, 3.861, 7.445], [5.822, 5.791, 8.854], [3.849, 5.815, 10.212], [0.004, 7.759, 11.54], [1.931, 7.756, 12.906], [1.914, 1.938, 14.245], [-0.003, 1.939, 15.61], [0.01, 3.879, 11.548], [1.931, 3.882, 12.917], [1.933, 5.821, 14.266], [-0.001, 5.82, 15.617], [3.875, 7.739, 11.568], [5.827, 7.75, 12.897], [5.844, 1.939, 14.231], [3.882, 1.939, 15.609], [3.869, 3.899, 11.576], [5.827, 3.888, 12.898], [5.825, 5.819, 14.261], [3.88, 5.82, 15.608], [-0.001, 0.001, 16.963], [1.936, -0.003, 18.317], [1.94, 1.94, 19.662], [0.0, 1.94, 21.012], [0.0, 0.002, 22.362], [1.94, 0.001, 23.71], [1.94, 1.94, 25.058], [-0.0, 1.94, 26.407], [0.0, 0.0, 27.756], [1.94, 0.001, 29.104], [1.941, 1.939, 30.456], [-0.001, 1.939, 31.802], [-0.001, 3.879, 16.962], [1.936, 3.883, 18.317], [1.936, 5.819, 19.668], [0.0, 5.819, 21.018], [-0.0, 3.878, 22.363], [1.94, 3.879, 23.71], [1.94, 5.819, 25.058], [-0.0, 5.819, 26.407], [0.0, 3.88, 27.756], [1.94, 3.878, 29.105], [1.942, 5.819, 30.451], [-0.001, 5.82, 31.792], [3.88, -0.024, 16.981], [5.823, -0.003, 18.318], [5.819, 1.94, 19.663], [3.879, 1.94, 21.011], [3.879, 0.001, 22.361], [5.818, 0.001, 23.71], [5.819, 1.94, 25.058], [3.879, 1.94, 26.406], [3.879, 0.001, 27.754], [5.818, 0.001, 29.104], [5.817, 1.939, 30.455], [3.88, 1.939, 31.804], [3.88, 3.904, 16.98], [5.823, 3.883, 18.318], [5.822, 5.819, 19.669], [3.879, 5.819, 21.013], [3.879, 3.879, 22.361], [5.818, 3.879, 23.71], [5.819, 5.819, 25.058], [3.879, 5.819, 26.407], [3.879, 3.879, 27.755], [5.818, 3.878, 29.104], [5.817, 5.819, 30.45], [3.88, 5.82, 31.803]]}, "run_times": ["r²SCAN+rVV10 relaxation of a strained layer in VASP, 2 runs (4 to 32 atoms): 111 to 806 s each on 16 vCPUs (AMD EPYC).", "r²SCAN and HSE06 levels of a strained layer in VASP, 2 runs (4 to 32 atoms): 34 to 477 s each on 16 vCPUs (AMD EPYC, Intel Xeon).", "r²SCAN levels of a strained layer, without and with spin–orbit coupling, in VASP, 2 runs (4 to 32 atoms): 35 to 188 s each on 16 vCPUs (AMD EPYC, Intel Xeon).", "r²SCAN relaxation of the superlattice in VASP (96 atoms): 343 s on 60 vCPUs (AMD EPYC)."]}